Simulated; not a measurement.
{"formula": "Ca2Pt4SnGe3", "space_group": "P-4m2", "property": "relaxed structure and formation energy", "method": {"name": "r²SCAN", "program": "our DFT code", "known_error": "On alloys and other crystals with few anions or none in our tests, it missed measured formation enthalpies by 0.05 eV per atom and volumes by 1.5% on average. Its competing phases and elements may have used any of our builds. Put on one zero, their energies agreed within 0.13 meV per atom in nine of ten, but about one magnetic run in fifty ended in another state."}, "notes": ["A learned potential took the relaxation's first steps, and DFT finished it. No distortion of lower symmetry was looked for, except any that an order of spins or orbitals brings, so the crystal may be unstable against one.", "The values with spin–orbit coupling rest on a further run, with no atom moved. All the others leave it out. In our tests on six compounds, our DFT code and VASP differed by 0.01 eV per atom on average in the coupling's effect on the formation energy.", "The hull is built from a list of measured and predicted phases of these elements, in the same method. Most of those were relaxed by a learned potential and then loosely by DFT, which in a few left the potential's cell as it was.", "In our tests the cohesive energies of 22 transition metals missed by 0.4 eV per atom on average, and a compound carries its elements' errors in proportion.", "The states at the Fermi level are averaged over about 0.1 eV.", "A label such as Pt1 counts that element's sites, in the structure's order.", "The formation energy is relative to fcc Ca, fcc Pt, grey Sn and diamond Ge.", "Our list of phases has no other structure of this formula, so none was compared.", "r²SCAN puts grey tin, the reference for Sn, about 0.1 eV per atom too far below white tin, the metal (against the real difference in Mehl et al., arXiv:2010.07168). So a metal's formation energy can be about 0.1 eV too high for each Sn atom, as our fit to measured intermetallics also finds, with a wide scatter. That changes its energy above the hull only where elemental Sn is a competing phase."], "structure": {"cell": {"a": 4.308, "c": 10.531}, "sites": [["Ca", "2g", 0, 0.5, 0.2413], ["Pt", "1a", 0, 0, 0], ["Pt", "1b", 0.5, 0.5, 0], ["Pt", "2g", 0, 0.5, 0.6432], ["Sn", "1c", 0.5, 0.5, 0.5], ["Ge", "1d", 0, 0, 0.5], ["Ge", "2g", 0, 0.5, 0.8743]], "relaxed_in": "r²SCAN", "before_relaxation": {"source": "a calculated one from the Alexandria database", "space_group": "P-4m2", "cell": {"a": 4.366, "c": 10.558}, "sites": [["Ca", "2g", 0, 0.5, 0.2409], ["Pt", "1a", 0, 0, 0], ["Pt", "1b", 0.5, 0.5, 0], ["Pt", "2g", 0, 0.5, 0.6437], ["Sn", "1c", 0.5, 0.5, 0.5], ["Ge", "1d", 0, 0, 0.5], ["Ge", "2g", 0, 0.5, 0.8762]]}}, "values": {"formation_energy_eV_per_atom": -0.811, "energy_above_hull_meV_per_atom": 35, "cohesive_energy_eV_per_atom": 4.99, "band_gap_eV": 0.0, "states_at_fermi_level_per_eV_per_atom": 0.42, "unenhanced_sommerfeld_coefficient_mJ_per_K2_per_mol_of_atoms": 0.99, "density_g_per_cm3": 10.17, "volume_Å3_per_atom": 19.55, "magnetic_order": "none", "formation_energy_with_spin_orbit_eV_per_atom": -0.789, "band_gap_with_spin_orbit_eV": 0.0, "states_at_fermi_level_with_spin_orbit_per_eV_per_atom": 0.42, "dimensions_of_bonding": 3, "is_polar": false, "nearest_neighbours_Å": {"Pt–Ge": 2.43, "Pt–Sn": 2.63, "Ca–Pt": 3.28}, "neighbours": {"Ca": "8 Pt (4 at 3.28 and 4 at 3.33 Å), 6 Ge (4 at 3.28 and 2 at 3.47 Å) and 2 Sn at 3.47 Å [1 more Ge at 3.87 Å]", "Pt1 and Pt2": "4 Ge at 2.53 Å, 4 Pt at 3.05 Å and 4 Ca at 3.33 Å", "Pt3": "3 Ge (1 at 2.43 and 2 at 2.63 Å), 2 Sn at 2.63 Å and 4 Ca at 3.28 Å", "Sn": "4 Pt at 2.63 Å, 4 Ge at 3.05 Å and 4 Ca at 3.47 Å [distorted cuboctahedron]", "Ge1": "4 Pt at 2.63 Å, 4 Sn at 3.05 Å and 4 Ca at 3.47 Å [distorted cuboctahedron]", "Ge2": "5 Pt (1 at 2.43 and 4 at 2.53 Å) and 4 Ca at 3.28 Å [1 more Ca at 3.87 Å]"}, "lowest_mixture_of_other_formulas": [{"formula": "CaPt2Ge2", "space_group": "P2_1/c", "share_of_atoms": 0.75, "formation_energy_eV_per_atom": -0.848, "structure_is_from": "OQMD"}, {"formula": "CaPtSn", "space_group": "Pnma", "share_of_atoms": 0.15, "formation_energy_eV_per_atom": -1.0, "structure_is_from": "the Materials Project"}, {"formula": "PtSn", "space_group": "P6_3/mmc", "share_of_atoms": 0.1, "formation_energy_eV_per_atom": -0.607, "structure_is_from": "the Materials Project"}], "energy_above_that_mixture_meV_per_atom": 35}, "notes_on_the_results": {"notes": ["No lower state came from starting with parallel or opposed spins."]}, "run_times": {"relaxation_and_ground_state": ["The learned potential PET-MAD, first guess at the structure, which DFT may not use (10 atoms): 10 s on 4 vCPUs (AMD EPYC).", "Our DFT code, r²SCAN single point, 9 runs (10 atoms): from 13 s (196 k-points, light settings) to 32 s (432 k-points) on 4 vCPUs (AMD EPYC), summing to 3.1 min.", "Our DFT code, r²SCAN single point, 3 runs (20 atoms, spin-polarised, light settings): from 23 s (98 k-points) to 31 s (128 k-points) on 16 vCPUs (AMD EPYC), summing to 78 s.", "Our DFT code, r²SCAN relaxation (10 atoms, 196 k-points, 5 steps): 32 s on 4 vCPUs (AMD EPYC).", "Our DFT code, r²SCAN single point with band energies (10 atoms, 256 k-points, bands at 115 k-points): 16 s on 16 vCPUs (AMD EPYC).", "Our DFT code, r²SCAN single point with density of states (10 atoms, 147 k-points, 1,176-point k-mesh for the density of states): 14 s on 16 vCPUs (AMD EPYC).", "Our DFT code, r²SCAN+SOC single point with density of states (10 atoms, 147 k-points, 1,176-point k-mesh for the density of states): 41 s on 16 vCPUs (AMD EPYC).", "Together these used 55 vCPU-minutes."]}}